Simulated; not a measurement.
{"what": "the Al 2p and O 1s XPS lines at a defect", "defect": "a vacancy of O", "place": "3.1 Å into the amorphous Al₂O₃ from interface 2, amorphous HfO₂ over amorphous Al₂O₃", "stack": "amorphous HfO₂ on amorphous Al₂O₃", "series": ["XPS lines: the O vacancy in a stack of amorphous HfO₂ on amorphous Al₂O₃, by its depth at interface 2, amorphous HfO₂ over amorphous Al₂O₃"], "model": "The clean cell has 250 atoms and is 11.0 × 11.0 Å in the plane. It repeats 12 Å of amorphous HfO₂ and 11 Å of amorphous Al₂O₃, with no vacuum. The periodic stack has 12 Å of amorphous HfO₂ and 11 Å of amorphous Al₂O₃, with two abrupt interfaces and no hydrogen. Both glasses were melted and quenched together, with walls to keep their cations from mixing, on the learned potential NEP89, and then annealed on the learned potential PET-MAD, while a restraint kept the layers from polarising along the normal. This one was chosen from 8 that r²SCAN relaxed, by their energies, gaps, built-in fields and odd coordinations. r²SCAN aged it by keeping whichever of 210 local disturbances lowered it, and relaxed its atoms and its period at a fixed area. It is one model of many possible local structures.", "method": "XPS binding energies by ΔSCF in VASP 6.6.1, with plane waves to 420 eV and PAW potentials, in the screened hybrid HSE06, the meta-GGA r²SCAN and the GGA PBEsol, each self-consistent. A binding energy is the total energy with one core electron taken from one atom, less the ground state's, with the atoms held. The valence electrons relax about the hole. The hole is spherical and has no spin, and the other core electrons are frozen, so there are no multiplets, spin–orbit splittings, satellites or widths. The structures were relaxed beforehand in our DFT code's HSE06. The runs have the one k-point (¼, ¼, ¼). The electron leaves the cell, and the hole's periodic images are removed by this study's own solution of Komsa and Pasquarello's model, with the layers' calculated optical permittivities. That leaves a lone hole at its nearest interface, with the thick layer on each side going on for ever, and with any layer of under 8.5 Å between them as it is. No layer has free carriers. The defect has the lowest form that a search found near its site, from starts that were built by rule or proposed by learned potentials. It's named as it was built, and its bonds show what it became. Only a few of the added and near atoms have a hole. Most near ones were picked for a bond to an added atom or for the largest change of their potential in our DFT code, so they aren't typical. Each charge has the spin that a search for lower electronic states found in our DFT code, and keeps it with the hole. Of the charges that stayed at the defect, those given are up to three that HSE06 has lowest as the Fermi level crosses the gap of amorphous HfO₂, with the one at its top, and the neutral one of a bare O vacancy. None under −4 was tried, and those over +4 only for some impurities and added protons. The defect's own images are removed by that model too, with static permittivities, and its cell is lined up with the clean stack at the far atoms. The PAW files are Al_GW, Hf_sv_GW and O. VASP's warning from BRMIX comes once, as a charged cell's run starts from neutral atoms' densities, and is harmless there. Where mixing didn't settle, a run went on by direct minimisation, and any error from FEXCP is that first try's.", "known_errors": "Against measurements, this study's HSE06 values (r²SCAN's at metals) were off on average by 0.32 eV (28.4%) in 55 shifts of atoms at interfaces or defects (with the right sign in 50 of the 51 of 0.3 eV or more), 0.33 eV (12.1%) in 16 shifts between layers (with the right sign in 16 of the 16 of 0.3 eV or more) and 0.42 eV (42% of a typical shift of 1 eV) in 38 lines counted from another element's or from a metal's Fermi level. Our marks are 25% with nine right signs in ten for each of the first two groups, and 0.5 eV for the third. By those, the first misses. Without GeO₂'s values, whose miss led us to change Ge's PAW file, the first group was 0.29 eV (26.6%) off, and the first misses. 49 more measured values have no calculated one. A measured peak's assignment to a bonding is itself often inferred, and some were measured on another shell, as Ga's and Ge's 3d. Of the shifts in the first two groups, O's 12 were 0.50 eV (32.1%) off. As a test of the frozen core, HSE06's shifts between gas molecules were set against all-electron ΔSCF in PySCF: Al 2p was, on average over 2 shifts, 0.15 eV (12%) off; O 1s was, on average over 15 shifts, 0.02 eV (1%) off. In r²SCAN, a cell of twice the area moved six shifts in three clean stacks by up to 0.04 eV (4% of a shift of 1 eV), and a 4 × 4 mesh of k-points by up to 0.01. A shift between two layers includes this model's interface dipole. Its error can only be judged from the band offsets, which have the functional's own error too. In our DFT code's HSE06 its barrier for electrons from amorphous HfO₂ into amorphous Al₂O₃, as a mean over its interfaces, is 0.35 eV (126%) under the difference of their measured barriers on Si, and has the opposite sign, so which side's band edge is the higher is probably wrong here. Over this study's defects the size checks average 0.02, 0.03 and 0.07 eV at charges 0, ±1 and ±2 (about 9, 3 and 6% of the initial-state changes), though far-reaching forms have none. At ±3 and ±4, where few have one, the correction for the defect's images averages 0.4 eV (25%). No higher charge has one, so those are the least sure. ", "notes": ["With the defect in charge +2, the defect has rebonded, and left the site at which it was built; O174 lies 1.6 Å from its own site in the clean stack."], "conventions": "A shift is positive where the binding energy is higher, and counts from a layer's mean line in the clean stack: Al 2p and O 1s from that of the amorphous Al₂O₃ and O 1s from that of the amorphous HfO₂. A mean line is that of the layer's regular inner atoms, with their mean initial state and the mean screening of up to three of them. A shift's initial-state part is that of the core's Kohn–Sham level in the ground state, and its final-state part is the rest, which comes from how the hole is screened. Where both layers have an element, each atom's shift counts from the layer in which it lies. No shift between the two layers is given, since this model's interface dipole is probably far from a real stack's. Each binding energy is calculated as a difference from the same line in a gas, and put on an absolute scale by the measured Al 2p at 79.33 eV in Al(C₅H₇O₂)₃ (as given in Schaaf, Lawrence Berkeley Laboratory preprint LBL-4176, 1975, on an old scale that is probably about 0.2 eV low) and O 1s at 539.9 eV in H₂O (as given in Huang, J. Chem. Theory Comput., 20, 7990, 2024). A shift uses no measured value. The valence edge of amorphous HfO₂ is its bulk's, at the layer's middle in the clean stack, in each functional's own bands, and a crystal's includes spin–orbit coupling. Its distance from this cell's last filled level is our DFT code's, with r²SCAN's for PBEsol. A measurement from the Fermi level is higher by that level's height over the edge. An IAO charge is an atom's charge in our DFT code's intrinsic atomic orbitals, in HSE06, without the hole. Atoms keep their numbers in the clean stack. A depth counts from the plane that divides two layers, which an interface's own atoms can lie on either side of. Interface 1 is amorphous HfO₂ under amorphous Al₂O₃. Interface 2 is amorphous HfO₂ over amorphous Al₂O₃. Added atoms follow the last. A change is an atom's binding energy with the defect, less its own in the clean stack. Places in Å count from the defect's centre, with z across the layers. A size check is what a cell of twice the area, relaxed again, would add to a line's initial-state part, going by the potential at that atom in our DFT code's HSE06. The values don't include it.", "mean_lines_of_the_clean_stack": [{"line": "O 1s", "layer": "amorphous HfO₂", "inner_atoms": 39, "of_which_a_hole_counts_in_the_mean": 3, "shift_eV": "the zero", "O 1s binding energy from the valence edge of amorphous HfO₂, eV": {"HSE06": 527.45, "r²SCAN": 528.19, "PBEsol": 528.61}, "standard_deviation_of_their_initial_state_shifts_in_PBEsol_eV": 0.29, "slope_of_the_layer's_initial_state_shifts_along_z_in_PBEsol_eV_per_nm": 0.04, "part of the line that is screening by the other layers, in the continuum model, eV": 0.04}, {"line": "Al 2p", "layer": "amorphous Al₂O₃", "inner_atoms": 23, "of_which_a_hole_counts_in_the_mean": 3, "shift_eV": "the zero", "Al 2p binding energy on a scale that puts the mean O 1s line of the amorphous Al₂O₃ at 531 eV, eV": {"HSE06": 74.7, "r²SCAN": 74.63, "PBEsol": 74.56}, "standard_deviation_of_their_initial_state_shifts_in_PBEsol_eV": 0.25, "slope_of_the_layer's_initial_state_shifts_along_z_in_PBEsol_eV_per_nm": -0.36, "part of the line that is screening by the other layers, in the continuum model, eV": -0.05}, {"line": "O 1s", "layer": "amorphous Al₂O₃", "inner_atoms": 39, "of_which_a_hole_counts_in_the_mean": 3, "shift_eV": "the zero", "standard_deviation_of_their_initial_state_shifts_in_PBEsol_eV": 0.45, "slope_of_the_layer's_initial_state_shifts_along_z_in_PBEsol_eV_per_nm": -0.36, "part of the line that is screening by the other layers, in the continuum model, eV": -0.07}], "the_same_atoms_in_the_clean_stack": [{"atom": "Al151", "place": "3.1 Å into the amorphous Al₂O₃ from interface 2", "bonds_angstrom": {"O67": 1.764, "O235": 1.78, "O225": 1.791, "O112": 1.799}, "iao_charge": 1.38, "Al 2p shift, eV": {"HSE06": -0.04, "r²SCAN": -0.07, "PBEsol": -0.06}, "parts_of_PBEsol's_shift_eV": {"initial_state": -0.05, "final_state": -0.01}}, {"atom": "O98", "place": "4.2 Å into the amorphous Al₂O₃ from interface 2", "bonds_angstrom": {"Al154": 1.735, "Al142": 1.813, "Al171": 1.87}, "bond_angles_degrees": [98, 112, 115], "iao_charge": -0.91, "O 1s shift, eV": {"HSE06": 0.22, "r²SCAN": 0.2, "PBEsol": 0.2}, "parts_of_PBEsol's_shift_eV": {"initial_state": 0.0, "final_state": 0.2}}, {"atom": "O174", "place": "2.8 Å into the amorphous Al₂O₃ from interface 2", "bonds_angstrom": {"Al143": 1.791, "Al135": 1.866, "Al139": 1.896}, "bond_angles_degrees": [97, 126, 135], "iao_charge": -0.89, "O 1s shift, eV": {"HSE06": -0.21, "r²SCAN": -0.23, "PBEsol": -0.21}, "parts_of_PBEsol's_shift_eV": {"initial_state": -0.26, "final_state": 0.05}}, {"atom": "O112", "place": "3.8 Å into the amorphous Al₂O₃ from interface 2", "bonds_angstrom": {"Al166": 1.743, "Al151": 1.799, "Al139": 1.858}, "bond_angles_degrees": [92, 125, 142], "iao_charge": -0.91, "O 1s shift, eV": {"HSE06": 0.14, "r²SCAN": 0.12, "PBEsol": 0.12}, "parts_of_PBEsol's_shift_eV": {"initial_state": -0.16, "final_state": 0.28}}], "with_the_defect": [{"charge": "+2", "net_spin_moment_mu_B": 0, "Fermi levels at which our DFT code's HSE06 has it lowest of the charges that stayed at the defect, in eV over the valence edge of amorphous HfO₂ where that layer comes nearest, in a gap of 5.55 eV": [0.0, 3.91], "place": "3.1 Å into the amorphous Al₂O₃ from interface 2", "new_bonds_angstrom": {"O60–Al151": 2.0, "O98–Al151": 1.97, "O115–Al126": 2.06, "Al147–O174": 1.93}, "broken_bonds_angstrom": {"Al135–O174": 3.87}, "atoms_with_a_hole": [{"atom": "Al151", "which": "2.6 Å from the defect's centre", "place": "3.3 Å into the amorphous Al₂O₃ from interface 2", "bonds_angstrom": {"O67": 1.803, "O225": 1.826, "O112": 1.828, "O98": 1.969, "O60": 1.998}, "iao_charge": 1.34, "Al 2p shift, eV": {"HSE06": 1.19, "r²SCAN": 1.16, "PBEsol": 1.08}, "parts_of_PBEsol's_shift_eV": {"initial_state": 1.15, "final_state": -0.07}, "change_eV": {"HSE06": 1.23, "r²SCAN": 1.23, "PBEsol": 1.14}, "parts_of_PBEsol's_change_eV": {"initial_state": 1.2, "final_state": -0.06}, "size_check_eV": 0.02}, {"atom": "O98", "which": "4.4 Å from the defect's centre", "place": "4.1 Å into the amorphous Al₂O₃ from interface 2", "bonds_angstrom": {"Al154": 1.806, "Al142": 1.92, "Al151": 1.969, "Al171": 2.036}, "iao_charge": -0.86, "O 1s shift, eV": {"HSE06": 1.56, "r²SCAN": 1.52, "PBEsol": 1.46}, "parts_of_PBEsol's_shift_eV": {"initial_state": 1.43, "final_state": 0.03}, "change_eV": {"HSE06": 1.34, "r²SCAN": 1.32, "PBEsol": 1.25}, "parts_of_PBEsol's_change_eV": {"initial_state": 1.43, "final_state": -0.18}, "size_check_eV": 0.08}, {"atom": "O174", "which": "1.2 Å from the defect's centre", "place": "3.1 Å into the amorphous Al₂O₃ from interface 2", "bonds_angstrom": {"Al139": 1.749, "Al143": 1.877, "Al147": 1.932}, "bond_angles_degrees": [98, 119, 138], "iao_charge": -0.89, "O 1s shift, eV": {"HSE06": 1.15, "r²SCAN": 1.11, "PBEsol": 1.04}, "parts_of_PBEsol's_shift_eV": {"initial_state": 1.01, "final_state": 0.03}, "change_eV": {"HSE06": 1.35, "r²SCAN": 1.34, "PBEsol": 1.26}, "parts_of_PBEsol's_change_eV": {"initial_state": 1.26, "final_state": 0.0}, "size_check_eV": -0.03}, {"atom": "O112", "which": "2.4 Å from the defect's centre", "place": "3.8 Å into the amorphous Al₂O₃ from interface 2", "bonds_angstrom": {"Al139": 1.77, "Al166": 1.796, "Al151": 1.828}, "bond_angles_degrees": [116, 121, 121], "iao_charge": -0.89, "O 1s shift, eV": {"HSE06": 1.31, "r²SCAN": 1.26, "PBEsol": 1.21}, "parts_of_PBEsol's_shift_eV": {"initial_state": 0.9, "final_state": 0.31}, "change_eV": {"HSE06": 1.17, "r²SCAN": 1.15, "PBEsol": 1.08}, "parts_of_PBEsol's_change_eV": {"initial_state": 1.07, "final_state": 0.01}, "size_check_eV": 0.04}], "near_atoms_angstrom": {"O174": [0.88, -0.8, -0.07], "Al147": [1.31, 1.08, 0.03], "Al139": [-0.26, -1.36, -1.27], "O112": [-1.95, -1.27, -0.73], "O67": [-1.51, 1.43, -1.27], "O212": [0.21, 2.34, 0.75], "Al151": [-2.54, 0.38, -0.23], "O76": [-0.36, -0.37, -2.66], "O203": [2.36, 0.42, 1.28], "O183": [1.61, 1.13, -1.89], "O225": [-2.33, 0.34, 1.59], "Al143": [2.4, -1.44, 0.83], "O108": [0.06, 0.7, 2.89], "Al138": [-0.25, 1.46, -2.58], "Al144": [-1.45, -0.51, 2.97], "O185": [0.29, -2.9, -1.89], "O200": [2.61, 2.42, -0.1], "O98": [-4.31, 0.1, -1.05]}, "PBEsol's initial-state changes of the near atoms' lines, with no hole, eV": {"O174 1s": 1.26, "Al147 2p": 1.2, "Al139 2p": 0.54, "O112 1s": 1.07, "O67 1s": 1.05, "O212 1s": 0.7, "Al151 2p": 1.2, "O76 1s": 1.02, "O203 1s": 0.34, "O183 1s": 0.71, "O225 1s": 0.39, "Al143 2p": 0.94, "O108 1s": 0.32, "Al138 2p": 0.81, "Al144 2p": 0.33, "O185 1s": 1.28, "O200 1s": 0.28}}, {"charge": "0", "net_spin_moment_mu_B": 0, "Fermi levels at which our DFT code's HSE06 has it lowest of the charges that stayed at the defect, in eV over the valence edge of amorphous HfO₂ where that layer comes nearest, in a gap of 5.55 eV": [3.93, 5.55], "place": "3.1 Å into the amorphous Al₂O₃ from interface 2", "new_bonds_angstrom": {"Al147–Al151": 2.72}, "atoms_with_a_hole": [{"atom": "Al151", "which": "1.6 Å from the defect's centre", "place": "3.1 Å into the amorphous Al₂O₃ from interface 2", "bonds_angstrom": {"O67": 1.762, "O225": 1.793, "O112": 1.798, "Al147": 2.721}, "iao_charge": 1.11, "Al 2p shift, eV": {"HSE06": -0.55, "r²SCAN": -0.62, "PBEsol": -0.5}, "parts_of_PBEsol's_shift_eV": {"initial_state": -0.01, "final_state": -0.49}, "change_eV": {"HSE06": -0.51, "r²SCAN": -0.55, "PBEsol": -0.44}, "parts_of_PBEsol's_change_eV": {"initial_state": 0.04, "final_state": -0.48}, "size_check_eV": 0.02}, {"atom": "O98", "which": "4.8 Å from the defect's centre", "place": "4.2 Å into the amorphous Al₂O₃ from interface 2", "bonds_angstrom": {"Al154": 1.729, "Al142": 1.806, "Al171": 1.866}, "bond_angles_degrees": [98, 113, 115], "iao_charge": -0.91, "O 1s shift, eV": {"HSE06": 0.14, "r²SCAN": 0.12, "PBEsol": 0.13}, "parts_of_PBEsol's_shift_eV": {"initial_state": -0.1, "final_state": 0.23}, "change_eV": {"HSE06": -0.08, "r²SCAN": -0.08, "PBEsol": -0.07}, "parts_of_PBEsol's_change_eV": {"initial_state": -0.11, "final_state": 0.04}, "size_check_eV": 0.01}, {"atom": "O174", "which": "2.5 Å from the defect's centre", "place": "2.8 Å into the amorphous Al₂O₃ from interface 2", "bonds_angstrom": {"Al143": 1.789, "Al139": 1.858, "Al135": 1.91}, "bond_angles_degrees": [96, 126, 134], "iao_charge": -0.89, "O 1s shift, eV": {"HSE06": -0.13, "r²SCAN": -0.15, "PBEsol": -0.15}, "parts_of_PBEsol's_shift_eV": {"initial_state": -0.02, "final_state": -0.13}, "change_eV": {"HSE06": 0.08, "r²SCAN": 0.07, "PBEsol": 0.06}, "parts_of_PBEsol's_change_eV": {"initial_state": 0.23, "final_state": -0.17}, "size_check_eV": 0.01}, {"atom": "O112", "which": "2.3 Å from the defect's centre", "place": "3.7 Å into the amorphous Al₂O₃ from interface 2", "bonds_angstrom": {"Al166": 1.769, "Al151": 1.798, "Al139": 1.835}, "bond_angles_degrees": [90, 125, 144], "iao_charge": -0.91, "O 1s shift, eV": {"HSE06": 0.15, "r²SCAN": 0.12, "PBEsol": 0.14}, "parts_of_PBEsol's_shift_eV": {"initial_state": 0.08, "final_state": 0.06}, "change_eV": {"HSE06": 0.0, "r²SCAN": 0.0, "PBEsol": 0.01}, "parts_of_PBEsol's_change_eV": {"initial_state": 0.25, "final_state": -0.24}, "size_check_eV": 0.01}], "near_atoms_angstrom": {"Al147": [1.08, 1.11, 0.1], "Al151": [-1.53, 0.33, -0.03], "Al139": [0.01, -1.47, -1.05], "O112": [-1.77, -1.35, -0.62], "O203": [2.24, 0.21, 1.13], "O174": [1.01, -2.29, 0.29], "O67": [-1.56, 1.54, -1.3], "O76": [-0.29, -0.45, -2.52], "O212": [0.18, 2.51, 0.87], "O225": [-2.2, 0.44, 1.63], "O183": [1.65, 1.15, -1.95], "Al138": [-0.21, 1.39, -2.51], "O108": [0.08, 0.81, 2.98], "Al143": [2.55, -1.69, 0.98], "Al144": [-1.41, -0.43, 3.03], "O200": [2.51, 2.4, -0.03], "O185": [0.25, -2.93, -2.07], "O98": [-4.63, 0.05, -1.17]}, "PBEsol's initial-state changes of the near atoms' lines, with no hole, eV": {"Al147 2p": 0.2, "Al151 2p": 0.04, "Al139 2p": 0.2, "O112 1s": 0.25, "O203 1s": 0.11, "O174 1s": 0.23, "O67 1s": 0.14, "O76 1s": 0.15, "O212 1s": 0.02, "O225 1s": 0.05, "O183 1s": -0.2, "Al138 2p": -0.02, "O108 1s": 0.01, "Al143 2p": -0.01, "Al144 2p": -0.03, "O200 1s": -0.05, "O185 1s": 0.05}}], "agreement_of_the_functionals_on_the_changes": {"margin": 0.1, "all methods": {"on_each_atom's_sign": {"agree": 5, "disagree": 0, "too_close_to_tell": 3}, "on_each_pair's_order": {"agree": 23, "disagree": 0, "too_close_to_tell": 5}}, "r²SCAN against HSE06": {"on_each_atom's_sign": {"agree": 5, "disagree": 0, "too_close_to_tell": 3}, "on_each_pair's_order": {"agree": 23, "disagree": 0, "too_close_to_tell": 5}, "mean_difference": -0.0125, "mean_absolute_difference_as_percent_of_the_mean_size": 1.7, "mean_absolute_difference_in_changes_between_atoms_as_percent_of_their_mean_size": 1.8}, "PBEsol against HSE06": {"on_each_atom's_sign": {"agree": 5, "disagree": 0, "too_close_to_tell": 3}, "on_each_pair's_order": {"agree": 24, "disagree": 0, "too_close_to_tell": 4}, "mean_difference": -0.0363, "mean_absolute_difference_as_percent_of_the_mean_size": 8.2, "mean_absolute_difference_in_changes_between_atoms_as_percent_of_their_mean_size": 8.0}}, "median minutes for one hole on 32 CPUs, with each functional starting from the last one's orbitals": {"PBEsol": 4.5, "r²SCAN": 4.1, "HSE06": 26.8}, "run_times": ["single points of the ground state in VASP, in PBEsol, then r²SCAN, then HSE06, 3 runs (249 to 250 atoms): 2,597 to 3,448 s each on 32 vCPUs (AMD EPYC, Intel Xeon).", "single points with a core hole in VASP, in PBEsol, then r²SCAN, then HSE06, 21 runs (249 to 250 atoms): 1,602 to 3,916 s each on 32 vCPUs (AMD EPYC, Intel Xeon)."]}